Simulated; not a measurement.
{"property": "core-level binding energies and their shifts (XPS)", "surface": "bare Al(111)", "species": "MoCl5 (molybdenum pentachloride), adsorbed whole. Its Mo is bonded to 1 Al of the surface; 4 of its Cl are each bonded to 1 Al of the surface.", "structure_from": "r²SCAN+rVV10 in our DFT code relaxed it, after a search with a learned potential. It's the lowest structure found in which the adsorbate stays whole, and its reactions, which may lead lower, weren't searched for. In that functional it lies at -3.80 eV from the clean slab and the free adsorbate.", "series": ["Core levels after adsorption of compounds of Mo on bare Al(111), changing the ligands", "Core levels after adsorption of the compounds MCl5 on bare Al(111), changing the central atom M", "Core levels after adsorption of MoCl5 on the close-packed faces of bare metals, changing the metal"], "slab": "The slab was cut from the bulk crystal, with 4 atomic layers. The lowest 2 are held at the bulk's places. Here its cell has 64 Al, Mo and 5 Cl in all, on 1.10 nm², which makes 0.91 of the added species per nm².", "definition": "A binding energy is the energy that takes one electron out of that atom's core shell, with the other electrons relaxed and the nuclei held, as in the main line of an X-ray photoelectron spectrum (XPS). It counts from the Fermi level. For a shift from a gas, the clean face's work function is added. A shift is this line less the other, so that a positive one is a higher binding energy. Its initial-state part is the change in the depth of the shell's Kohn–Sham level without a hole, and its final-state part is the rest, which is negative where the hole is better screened. Satellites, multiplets and vibrations are left out.", "method": "Plane-wave PAW DFT in VASP 6.6.1, in r²SCAN, RPBE and PBEsol, all on that one structure, with a cutoff of 450 eV, real-space projectors, Gaussian smearing of 0.15 eV, a Γ-centred 3×3 mesh, and the Coulomb kernel cut off across the vacuum. The PAW files are Al_GW, Mo_sv and Cl_GW. Each energy is the difference of two self-consistent total energies, with and without the hole (ΔSCF). The hole is spherical and has no spin, and the rest of the core is frozen. The runs are spin-polarised, with a free moment. The electron goes to the Fermi level. Our own classical correction, for a charge and its mirror image with the calculated dipole, takes out the repulsion of the hole's periodic images. Where a run lost the species' moment, it was started again with a moment held at first and then freed, and the lower state is used, unless that start failed or strongly magnetised the slab. Charges are Bader's, from critic2, and count the hole's own. They're only a rough guide to a shift, since a hole makes its atom's basin swell, and the border between two atoms of one element moves easily. So a species' gain of Bader electrons overstates what the hole draws from the slab, most of all where its atom is bonded to the surface. A bond here is a distance within about 0.4 Å of the sum of two covalent radii.", "scale": "The calculation gives only differences, so each functional is made to match one measured line of each element, which no shift depends on: Mo 3d5/2 at 227.9 eV from the Fermi level in molybdenum (as given by the X-Ray Data Booklet); Cl 2p3/2 at 207.39 eV in HCl gas (as given by Beach, 1985); Al 2p3/2 at 72.7 eV from the Fermi level in aluminium (as given by Preobrajenski et al., 2021).", "known_errors": "Our lab check was on faces of metals, clean and with atoms or small molecules. r²SCAN missed 19 measured shifts of the substrate's own top atoms by 0.07 eV on average, or 20% of their mean size (RPBE by 0.06 eV and PBEsol by 0.06 eV), and by 0.1 at most, and had the right sign in 15 of the 15 of 0.2 eV or more. It missed 34 binding energies by 0.20 eV on average, or 0.05% (RPBE by 0.26 eV and PBEsol by 0.27 eV), and by 0.7 at most. In a change of those from one species or surface to another it missed by 0.29 eV, or 23% of the changes' mean size. That met our own marks. It had no case like this one, with such a species on this sort of substrate, so these values' errors may be larger. A transition metal's own line in a compound is less sure: r²SCAN missed 6 measured shifts of Ti, Cr, Fe and Co between gases by 0.45 eV on average, or 18% (HSE06 by 0.30 eV). The scale of Mo is set in a metallic crystal, and carries over to other materials less well. On such scales r²SCAN's binding energies of gases were off from measurements by -0.1 to +0.1 eV for Sn, -1.2 to -0.3 eV for Ti, -1.1 to -0.3 eV for Cr, +0.3 to +0.4 eV for Fe and +0.2 to +0.9 eV for Co (at most 0.3%), and no other element was tested. A distance between such a line and another element's has that error too, and shifts between like compounds should be surer. On the molecules by which we chose the PAW files, r²SCAN's shifts differed on average from those of all-electron PySCF, whose whole core relaxes, by 0.17 eV for Mo (3%; 4 molecules; 0.04 eV in the final-state part alone), 0.09 eV for Cl (3%; 7 molecules; 0.03 eV in the final-state part alone) and 0.15 eV for Al (6%; 6 molecules; 0.09 eV in the final-state part alone). In tests on Al, Cu or Ru, a line moved by 0.02 eV on average and 0.07 at most with the holes twice as far apart, at the same coverage (6 holes, in PBEsol); by 0.01 eV on average and 0.02 at most with a finer k-mesh (6 holes, in PBEsol); by 0.04 eV on average and 0.14 at most with a cutoff of 600 eV and exact projectors (6 holes, in r²SCAN). At the top of a tall species the holes' distance moved one by 0.11 eV. No thicker slab of a metal was tested. No shift of a surface species from a free molecule was checked against measurements, and such a one also has the error of the face's vacuum level. The lines are for this coverage, and include the field of the species in the other cells. In three PBEsol tests outside metals, a quarter of the coverage moved a line by 0.14 to 0.37 eV, or 14 to 27% of the species' change to the vacuum level. A line also depends on its structure: bonds 0.02 Å shorter moved one molecule's Hf 4f by 0.22 eV.", "substrate": {"about": "Its own lines are of a hole in a supercell of 64 atoms of the bulk crystal, at the slab's calculated lattice. The scales' crystals have lattices of their own, so even a pure metal's line can differ a little from the one that sets its scale.", "binding_energy_eV": {"Al 2p3/2": {"r²SCAN": 72.65, "RPBE": 72.64, "PBEsol": 72.64}}, "clean_face's_work_function_eV": {"r²SCAN": 4.07, "RPBE": 3.97, "PBEsol": 4.1}, "work_function_with_the_species_in_r²SCAN_eV": 5.48}, "lines": [{"line": "Mo 3d5/2", "atom": "Mo1", "which_is": "Mo in MoCl5, bonded to 5 Cl, and to Al of the surface", "atoms_like_it_with_itself": 1, "bond_lengths_ang": {"Cl": [2.33, 2.5, 2.5, 2.5, 2.5], "surface Al": [2.75]}, "height_over_the_clean_face's_outermost_heavy_atom_ang": 2.6, "doubt": "The atom has a moment, so its measured line is split by the hole's spin, and this is only about the mean of those parts.", "binding_energy_eV": {"r²SCAN": 228.65, "RPBE": 228.46, "PBEsol": 228.37}, "shifts": [{"from": "free Mo(CO)6's Mo bonded to 6 C", "eV": {"r²SCAN": -2.13, "RPBE": -2.28, "PBEsol": -2.33}, "initial-state_part_in_r²SCAN_eV": 0.43, "final-state_part_in_r²SCAN_eV": -2.56}], "in_r²SCAN": {"bader_charge_without_and_with_the_hole_e": [1.36, 0.98], "species'_gain_of_bader_electrons_with_the_hole": 1.19, "moment_without_and_with_the_hole_muB": [2.38, 1.62], "correction_for_the_hole's_images_already_included_eV": 0.0}}, {"line": "Cl 2p3/2", "atom": "Cl2", "which_is": "Cl in MoCl5, bonded to Mo, and to Al of the surface", "atoms_like_it_with_itself": 4, "bond_lengths_ang": {"Mo": [2.5], "surface Al": [2.34]}, "height_over_the_clean_face's_outermost_heavy_atom_ang": 2.6, "binding_energy_eV": {"r²SCAN": 198.87, "RPBE": 198.87, "PBEsol": 198.92}, "shifts": [{"from": "free HCl's Cl bonded to H", "eV": {"r²SCAN": -4.45, "RPBE": -4.55, "PBEsol": -4.37}, "initial-state_part_in_r²SCAN_eV": -0.52, "final-state_part_in_r²SCAN_eV": -3.93}], "in_r²SCAN": {"bader_charge_without_and_with_the_hole_e": [-0.74, -0.1], "species'_gain_of_bader_electrons_with_the_hole": 0.52, "correction_for_the_hole's_images_already_included_eV": -0.02}}, {"line": "Cl 2p3/2", "atom": "Cl3", "which_is": "Cl in MoCl5, bonded to Mo", "atoms_like_it_with_itself": 1, "bond_lengths_ang": {"Mo": [2.33]}, "height_over_the_clean_face's_outermost_heavy_atom_ang": 4.9, "doubt": "The hole draws much of an electron from the slab, although it lies over 4 Å above the surface. That state may be weak in a spectrum, whose main line would then lie higher.", "binding_energy_eV": {"r²SCAN": 197.39, "RPBE": 197.48, "PBEsol": 197.53}, "shifts": [{"from": "free HCl's Cl bonded to H", "eV": {"r²SCAN": -5.93, "RPBE": -5.94, "PBEsol": -5.76}, "initial-state_part_in_r²SCAN_eV": -2.11, "final-state_part_in_r²SCAN_eV": -3.82}], "in_r²SCAN": {"bader_charge_without_and_with_the_hole_e": [-0.53, 0.01], "species'_gain_of_bader_electrons_with_the_hole": 0.86, "moment_without_and_with_the_hole_muB": [0.12, 0.05], "correction_for_the_hole's_images_already_included_eV": -0.14}}, {"line": "Al 2p3/2", "atom": "Al4", "which_is": "surface Al bonded to 9 Al, and to Mo of the species", "atoms_like_it_with_itself": 1, "bond_lengths_ang": {"Al": "2.71 to 2.89", "species Mo": [2.75]}, "height_over_the_clean_face's_outermost_heavy_atom_ang": -0.1, "binding_energy_eV": {"r²SCAN": 72.17, "RPBE": 72.25, "PBEsol": 72.27}, "shifts": [{"from": "the substrate's own line", "eV": {"r²SCAN": -0.48, "RPBE": -0.39, "PBEsol": -0.37}, "initial-state_part_in_r²SCAN_eV": -0.52, "final-state_part_in_r²SCAN_eV": 0.04}], "in_r²SCAN": {"bader_charge_without_and_with_the_hole_e": [-0.26, -1.73], "correction_for_the_hole's_images_already_included_eV": 0.0}}, {"line": "Al 2p3/2", "atom": "Al5", "which_is": "surface Al bonded to 6 Al, and to Cl of the species", "atoms_like_it_with_itself": 4, "bond_lengths_ang": {"Al": [2.83, 2.83, 2.84, 2.85, 2.85, 2.91], "species Cl": [2.34]}, "height_over_the_clean_face's_outermost_heavy_atom_ang": 0.3, "binding_energy_eV": {"r²SCAN": 73.1, "RPBE": 73.11, "PBEsol": 73.11}, "shifts": [{"from": "the substrate's own line", "eV": {"r²SCAN": 0.45, "RPBE": 0.47, "PBEsol": 0.47}, "initial-state_part_in_r²SCAN_eV": 0.44, "final-state_part_in_r²SCAN_eV": 0.01}], "in_r²SCAN": {"bader_charge_without_and_with_the_hole_e": [0.6, -0.6], "correction_for_the_hole's_images_already_included_eV": 0.0}}], "agreement_of_the_functionals": {"shifts_whose_sign_they_agree_on": 5, "shifts_whose_sign_they_disagree_on": 0, "their_mean_span": "0.14 eV, or 5% of the shifts' mean size"}, "clean_face's_top_atoms'_binding_energies_in_r²SCAN_eV": ["Al bonded to 9 Al, 0.0 Å deep: 72.58", "Al bonded to 12 Al, 2.3 Å deep: 72.63"], "structure": {"about": "In Å, with z along the outward normal. The atoms with lines are numbered, and the rest of the species and the slab's nearest atoms follow.", "cell_ang": [[11.281, 0.0, 0.0], [-5.641, 9.77, 0.0], [0.0, 0.0, 22.0]], "atoms": ["Mo1 0.00 0.00 0.00", "Cl2 2.45 -0.51 -0.01", "Cl3 0.00 0.01 2.33", "Al4 0.00 0.00 -2.75", "Al5 -1.33 -2.45 -2.30", "Cl -0.77 -2.38 -0.03", "Cl 0.78 2.38 -0.03", "Cl -2.45 0.51 -0.02", "Al 2.83 -0.05 -2.27", "Al 1.39 2.46 -2.29", "Al -2.78 0.07 -2.30", "Al 1.48 0.84 -4.86", "Al 0.01 -1.64 -4.92", "Al -1.42 0.82 -4.93", "Al 1.47 -2.49 -2.73", "Al 0.03 -4.92 -2.64", "Al -2.81 -4.87 -2.58", "Al -4.17 -2.40 -2.58", "Al -1.43 2.50 -2.73", "Al -1.39 -4.04 -4.89", "Al -2.76 -1.60 -4.86"]}, "run_times": ["the ground state of a slab in VASP, in PBEsol and then RPBE and then r²SCAN (70 atoms): 2,233 s on 16 vCPUs (AMD EPYC).", "the ground state of a slab in VASP, in r²SCAN and then RPBE and then PBEsol (70 atoms): 849 s on 16 vCPUs (AMD EPYC).", "a core hole of a slab in VASP, in PBEsol and then RPBE and then r²SCAN, 5 runs (70 atoms): 1,533 to 2,298 s each on 16 vCPUs (AMD EPYC, Intel Xeon).", "a core hole of a slab in VASP, in r²SCAN and then RPBE and then PBEsol (70 atoms): 751 s on 16 vCPUs (AMD EPYC)."]}